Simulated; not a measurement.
{"formula": "TaFe2Pd", "space_group": "P4/mmm", "property": "optical response and colour of a metal", "method": {"name": "r²SCAN", "program": "dft", "known_error": "In our tests on 21 metals, its reflectance near 633 nm missed the measured one by 4 percentage points in the median, but by 19 to 28 in copper, TiN and AuAl₂, and in an earlier test by 38 in VN."}, "notes": ["The spectrum is that of independent particles, without local fields or spin–orbit coupling. The free electrons' damping isn't calculated, but taken as 0.1 eV. The transitions between bands are smeared by 0.1 eV, and their lifetimes, which would smooth peaks and dips, are left out.", "A reflectance is a flat surface's at normal incidence, and the colour is that of its mirror reflection in daylight. They and ε are means over polarisations. The film is free-standing and has that mean ε, and the sunlight is AM1.5G. The sphere is far smaller than the wavelength, and a value for a range is a mean over photon energy. The dip is the lowest clear local minimum from 390 to 750 nm, and its place is only rough.", "These are the figures of the magnetic order that is given, and can change much with that order. The plasma energy and colour can be far off if the moments are false.", "The lowest plasmon is taken as the first energy at which ε₁ rises through zero with an ε₂ under 2, or under 5 if that zero is sharp. The strongest peak of energy loss can lie far higher. Over 8 eV ε₁ often grazes zero, so the plasmon can be many eV wide, and another zero could have counted. Its energy hasn't been tested against measurement.", "The remaining notes are on the crystal's structure and ground state.", "r²SCAN puts the magnetic metals Cr, Fe and Co too low in energy beside many of their compounds, so one that has been made can seem unstable, most of all where that element is among its competing phases.", "The magnetic orders were compared without spin–orbit coupling, which is strong on Ta, and can change which is lowest.", "r²SCAN can give a metal moments that are too large, or that the real one lacks, and can choose the wrong order."], "structure": {"cell": {"a": 3.834, "c": 3.716}, "sites": [["Ta", "1a", 0, 0, 0], ["Fe", "2e", 0, 0.5, 0.5], ["Pd", "1c", 0.5, 0.5, 0]], "relaxed_in": "r²SCAN", "starting_structure": "a calculated one from the Alexandria database"}, "values": {"unscreened_plasma_energy_of_free_electrons_eV": 4.08, "polarisation_of_plasmon_and_onset": "none, as they are those of the mean ε", "lowest_plasmon_eV": 15.22, "interband_onset_eV": null, "reflectance_percent": {"450 nm": 61, "550 nm": 60, "633 nm": 57, "650 nm": 56}, "permittivity_at_633_nm": {"ε1": 20, "ε2": 33}, "dip_in_reflectance": {"wavelength_nm": 400, "reflectance_percent": 56}, "interband_ε2": {"0.5 eV": 34, "0.75 eV": 34, "1 eV": 25, "1.25 eV": 22, "1.5 eV": 21, "2 eV": 35, "3 eV": 23, "5 eV": 8.8}, "colour_CIELAB": {"L*": 82, "a*": -2, "b*": -1, "C*": 2}, "sunlight_absorbed_by_an_opaque_piece_percent": 43, "daylight_through_a_10_nm_film_percent": 11, "width_of_hyperbolic_range_eV": 0.0, "absorption_of_a_small_sphere_in_water_um2_per_um3": {"400 to 700 nm": 8.0, "700 to 1350 nm": 3.7}, "mean_interband_ε2_from_800_to_2500_nm": 27}, "ground_state": {"method": "r²SCAN", "program": "dft", "energy_above_hull_meV_per_atom": 176, "magnetic_order": "ferrimagnetic"}, "notes_on_the_results": {"notes": ["The mean ε₁ first rises through zero at 0.83 eV, but with an ε₂ of 32 that is too damped to count as a plasmon. The lowest zero that is sharp, or has little loss, is the plasmon at 15.22 eV.", "Up to 8 eV, the mean ε₂ of the transitions between bands has a local peak of 37 at 2.2 eV. It is already over 1 at 0.3 eV, the lowest energy that is looked at, so no onset is given. A clear window, in which it stays under 1 just above the plasmon, is looked for only where the plasmon lies under 5 eV.", "The absorption of a small sphere of it in water has no strong, clear peak between 0.5 and 5 eV, but rises to 59 μm² per μm³ by 5 eV. The sphere's plasmon needs ε₁ near −3.5 and a small ε₂.", "From 0.67 eV to 0.89 eV, ε₁ is negative for one polarisation and positive for another, and that is the widest of several such stretches. But to count as hyperbolic it has to be larger in size than ε₂ in both, and no such range is 0.05 eV wide. Within that stretch it comes nearest at 0.79 eV, where ε is −3.5 + 38i across c and 3.1 + 31i along c."]}, "run_times": {"this_property": ["r²SCAN single point with independent-particle optics (4 atoms, 3,744 k-points, 1,872-point k-mesh for the optics, 71 bands, k·p interpolation between the k-points, spin-polarised): 2.0 min on 4 vCPUs (Intel Xeon)."]}}